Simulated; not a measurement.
{"formula": "U3Pd20Si6", "space_group": "Fm-3m", "property": "Bader charges", "method": {"name": "r²SCAN, with Bader's analysis of the density", "program": "our DFT code", "known_error": "In our tests on over 100 crystals, our DFT code's and VASP's mean charges of an element differed by 0.01 e in the median, and by about 0.3 e at most, in perchlorates, where our DFT code's match a calculation with all the electrons."}, "notes": ["Sites are numbered by element in the order of the structure's list, and are given only where an element's atoms differ by 0.05 e or more.", "A Bader charge is not an oxidation state: in a salt it's usually smaller, and in an alloy it also counts how the atoms share the space.", "Our own script averages the atoms' charges, and gives any maximum of the density on a bond between two like atoms of a non-metal or metalloid to those atoms.", "Electrons between the atoms, as in an electride, count as an atom's unless the density has a maximum there.", "The values leave out spin–orbit coupling.", "The remaining notes are on the crystal's structure and ground state.", "A partly filled 5f shell has several states in r²SCAN, and a calculation can end in one that is up to 0.1 eV per atom above the lowest, with another gap and another ranking of the magnetic orders. In our tests, r²SCAN's volumes for metals with moments on uranium ran from 4% too small to 7% too large.", "Spin–orbit coupling, which is left out, splits the 5f bands of uranium, and DFT can miss strong correlation in them, so the real states at the Fermi level may be quite different.", "r²SCAN can give a metal moments that are too large, or that the real one lacks, and can choose the wrong order."], "caution": "The crystal's structure or ground state is in some doubt; see the notes after the results.", "values": {"mean_charges_e": {"U": 1.72, "Pd": -0.51, "Si": 0.82}, "charges_of_unlike_sites_e": {"U1": 1.77, "U2": 1.7, "Pd1": -0.45, "Pd2": -0.54}, "mean_basin_volumes_Å3": {"U": 19.5, "Pd": 17.2, "Si": 10.0}}, "structure": {"cell": {"a": 12.28}, "sites": [["U", "4a", 0, 0, 0], ["U", "8c", 0.25, 0.25, 0.25], ["Pd", "32f", 0.3843, 0.3843, 0.3843], ["Pd", "48h", 0, 0.173, 0.173], ["Si", "24e", 0.2674, 0, 0]], "relaxed_in": "r²SCAN", "starting_structure": "a measured one from the Crystallography Open Database"}, "ground_state": {"method": "r²SCAN", "program": "our DFT code", "energy_above_hull_meV_per_atom": 0, "magnetic_order": "antiferromagnetic"}, "notes_on_the_results": {"notes": ["The remaining notes are on the crystal's structure and ground state.", "The ground state's moments on uranium are the spins alone, without the orbital moments that spin–orbit coupling brings. The real moments on uranium, and their order, may be quite different, and in many such metals they vanish.", "In its magnetic order, a distortion shifts atoms by up to 0.02 Å, which is averaged out in the structure that is given."]}, "run_times": {"this_property": ["Our DFT code, r²SCAN single point with Bader charges (58 atoms, 96 k-points, spin-polarised): 27 min on 16 vCPUs (Intel Xeon)."]}}